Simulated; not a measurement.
{"formula": "CuInSnS4", "space_group": "Imma", "property": "Seebeck coefficient against doping and temperature", "of": {"carriers": "holes"}, "method": {"name": "Boltzmann equation at a constant relaxation time, on HSE06's bands with spin–orbit coupling, as our own script fitted them to its levels and r²SCAN's", "program": "The DFT code and BoltzTraP2 26.3.1", "known_error": "In our tests on 16 doped crystals with gaps under 1 eV in r²SCAN, it missed 66 measured coefficients by 20 μV/K in the median, and nine in ten by under 70."}, "notes": ["BoltzTraP2 interpolated the bands from 429 k-points that symmetry leaves distinct, and misses further points near the edges by about 2 meV.", "Each mass is that of one parabolic band with as many holes and the same conductivity or Seebeck coefficient.", "The values without an axis are for grains of all orientations side by side.", "While one sign of carrier conducts, the coefficient depends on how the relaxation time changes with energy, and not on its length. The second set of values has scattering in proportion to the density of states, which in doped crystals missed measurements by more, nearly always falling short, and sometimes had the wrong sign.", "Doping only moves the Fermi level in the static crystal's bands, which is crude at 10²¹ per cm³. Phonon drag and polarons are left out, and whether the crystal can be so doped or so heated isn't calculated.", "The remaining notes are on the crystal's structure and ground state.", "r²SCAN puts Cu's and Ag's filled d levels too high, so such a compound's gap is typically 0.6 to 1.1 eV too narrow, and can close."], "caution": "Some of these results are doubtful; see the notes after them.", "structure": {"cell": {"a": 7.462, "b": 7.426, "c": 10.51}, "sites": [["Cu", "4e", 0, 0.25, 0.6164], ["In", "4a", 0, 0, 0], ["Sn", "4c", 0.25, 0.25, 0.25], ["S", "8h", 0, 0.0054, 0.2512], ["S", "8i", 0.2446, 0.25, 0.0065]], "relaxed_in": "r²SCAN", "starting_structure": "a calculated one from the Materials Project"}, "values": {"net_doping_per_cm3": [1e+18, 1e+19, 1e+20, 1e+21], "seebeck_coefficient_microvolt_per_K": {"300 K": [702, 504, 310, 130], "600 K": [772, 574, 376, 179], "900 K": [776, 605, 407, 208]}, "seebeck_coefficient_with_scattering_by_density_of_states_microvolt_per_K": {"300 K": [603, 406, 221, 96], "600 K": [729, 531, 335, 157], "900 K": [371, 575, 382, 190]}, "seebeck_coefficient_by_axis_microvolt_per_K": {"a": {"300 K": [722, 524, 327, 137], "600 K": [779, 581, 382, 183], "900 K": [786, 610, 412, 213]}, "b": {"300 K": [677, 479, 287, 119], "600 K": [760, 562, 365, 172], "900 K": [769, 597, 399, 202]}, "c": {"300 K": [718, 520, 323, 136], "600 K": [778, 579, 381, 183], "900 K": [774, 608, 410, 210]}}, "conductivity_over_relaxation_time_1e18_per_ohm_m_s": {"300 K": [0.028, 0.28, 2.7, 23], "600 K": [0.021, 0.21, 2.1, 19], "900 K": [0.017, 0.17, 1.7, 16]}, "conductivity_over_relaxation_time_by_axis_1e18_per_ohm_m_s": {"a": {"300 K": [0.026, 0.26, 2.7, 25], "600 K": [0.022, 0.22, 2.2, 21], "900 K": [0.019, 0.19, 1.8, 17]}, "b": {"300 K": [0.034, 0.34, 3.2, 25], "600 K": [0.022, 0.22, 2.2, 20], "900 K": [0.018, 0.17, 1.7, 16]}, "c": {"300 K": [0.022, 0.22, 2.2, 21], "600 K": [0.018, 0.18, 1.8, 17], "900 K": [0.016, 0.15, 1.5, 14]}}, "undoped_seebeck_coefficient_microvolt_per_K": {"900 K": -411}, "undoped_seebeck_coefficient_with_scattering_by_density_of_states_microvolt_per_K": {"900 K": -734}, "undoped_seebeck_coefficient_by_axis_microvolt_per_K": {"a": {"900 K": -352}, "b": {"900 K": -408}, "c": {"900 K": -467}}, "undoped_conductivity_over_relaxation_time_1e18_per_ohm_m_s": {"900 K": 0.005}, "undoped_conductivity_over_relaxation_time_by_axis_1e18_per_ohm_m_s": {"a": {"900 K": 0.0047}, "b": {"900 K": 0.0051}, "c": {"900 K": 0.0053}}, "undoped_carriers_of_each_sign_per_cm3": {"900 K": 6.4e+16}, "fermi_level_below_the_valence_band_top_eV": {"300 K": [-0.14, -0.08, -0.02, 0.06], "600 K": [-0.35, -0.23, -0.11, 0.03], "900 K": [-0.57, -0.39, -0.21, -0.02]}, "conductivity_mass_in_electron_masses": {"300 K": [1.0, 1.0, 1.0, 1.2], "600 K": [1.3, 1.3, 1.4, 1.5], "900 K": [1.6, 1.6, 1.7, 1.8]}, "seebeck_mass_in_electron_masses": {"300 K": [5.0, 5.1, 5.1, 5.0], "600 K": [4.3, 4.3, 4.3, 4.0], "900 K": [3.7, 3.7, 3.7, 3.4]}, "highest_power_factor_over_relaxation_time_1e10_W_per_m_K2_s": {"300 K": 42, "600 K": 61, "900 K": 69}, "doping_at_that_power_factor_per_cm3": {"300 K": 6e+20, "600 K": 9e+20, "900 K": 1e+21}, "seebeck_coefficient_at_that_power_factor_microvolt_per_K": {"300 K": 167, "600 K": 186, "900 K": 208}, "gap_of_these_bands_eV": 1.32}, "ground_state": {"method": "r²SCAN", "program": "dft", "energy_above_hull_meV_per_atom": 0, "magnetic_order": "none"}, "notes_on_the_results": {"notes": ["The bands are r²SCAN's, corrected by a fit to HSE06's own levels at 60 k-points. Near the edges the fit misses a point that is left out of it by about 15 meV, on average.", "The bands have a gap of 1.32 eV, against a gap of 0.69 eV in r²SCAN with spin–orbit coupling.", "Within 0.3 eV of their top, the valence bands have maxima at a point near k = (0.49, 0, 0.01) (2 valleys), at a point near k = (0.25, 0.24, 0.49) (8 valleys, 0.02 eV lower), at a point near k = (0, 0.47, 0) (2 valleys, 0.02 eV lower), at the zone-boundary point k = (0.5, 0, 0.5) (2 valleys, 0.10 eV lower) and further off at other points. Here k is in the reciprocal axes of the conventional cell. Valleys with a barrier of under 15 meV between them count as one.", "The undoped crystal's own electrons and holes change the coefficient by 10 μV/K or more up to 10¹⁸ per cm³ at 900 K, and the second set's often at heavier doping and lower temperature too. Those values hang on the gap, and on giving electrons and holes the same relaxation time.", "The undoped values hang on the gap, and the coefficient above all on the assumption that electrons and holes have the same relaxation time. At 900 K they hold only for a perfect crystal, since a real one's defects can outnumber so few carriers. At 300 and 600 K the gap is too wide for the sums to give them.", "The highest power factor is sought among the dopings of 10¹⁷ to 10²¹ per cm³ that give the coefficient the carriers' own sign, and leave the Fermi level within 0.5 eV of the gap. At 900 K it is still rising at one of those limits."]}, "run_times": {"this_property": ["r²SCAN+SOC single point with band energies, 11 runs (14 atoms, 72 k-points): from 10 s (bands at 4 k-points) to 48 s (bands at 85 k-points) on 16 vCPUs, summing to 4.7 min.", "Gaussian-process model of a hybrid's correction to the bands, 5 runs: 3 to 4 s each on 4 vCPUs, summing to 18 s.", "HSE06+SOC single point with band energies, 4 runs (14 atoms, 16 k-points, light settings): from 68 s (bands at 12 k-points) to 2.1 min (bands at 18 k-points) on 16 vCPUs (AMD EPYC), summing to 6.3 min.", "BoltzTraP2, band interpolation and Boltzmann transport (14 atoms, 16 bands, 429 irreducible k-points): 14 s on 4 vCPUs (AMD EPYC).", "BoltzTraP2, band interpolation and search for valleys (14 atoms, 16 bands, 429 irreducible k-points): 11 s on 4 vCPUs (AMD EPYC).", "Together these used 3.0 vCPU-hours."]}}